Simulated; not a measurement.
{"formula": "La2YAs2", "space_group": "P4/mbm", "property": "plasma frequency and Fermi velocity", "method": {"name": "r²SCAN+rVV10", "program": "The DFT code and BoltzTraP2 26.3.1", "known_error": "In our tests on 28 metals, its plasma frequencies missed the measured ones by 13% in the median and were mostly too high, most of all in the magnets Fe and FeSn, at 1.7 and 2.6 times the measured."}, "notes": ["BoltzTraP2 interpolated the bands from 520 irreducible k-points. The sums over the Fermi surface are at 300 K, without spin–orbit coupling. The plasma frequency is Drude's, unscreened. All electrons are taken to have one mean free path λ, which isn't calculated. Correlations that make electrons heavier are left out.", "These are the figures of the magnetic order that is given, and can change much with that order."], "caution": "The crystal's structure or ground state is in some doubt; see the notes after the results.", "structure": {"cell": {"a": 8.034, "c": 4.201}, "sites": [["La", "4g", 0.1488, 0.6488, 0], ["Y", "2b", 0, 0, 0.5], ["As", "4h", 0.3404, 0.8404, 0.5]], "relaxed_in": "r²SCAN+rVV10", "starting_structure": "a calculated one from the Alexandria database"}, "values": {"plasma_frequency_eV": 2.41, "rms_fermi_velocity_1e5_m_per_s": 2.78, "resistivity_times_mean_free_path_1e-16_ohm_m2": 25.9, "lowest_plasma_frequency_eV": 2.23, "highest_plasma_frequency_eV": 2.74, "resistivity_times_mean_free_path_along_best_axis_1e-16_ohm_m2": 20.4, "resistivity_times_mean_free_path_along_worst_axis_1e-16_ohm_m2": 29.9, "spin_polarisation_of_current_percent": 12}, "ground_state": {"method": "r²SCAN+rVV10", "program": "dft", "energy_above_hull_meV_per_atom": 24, "magnetic_order": "ferromagnetic", "kind_of_order_is_decided_in_this_method": false}, "notes_on_the_results": {"notes": ["The plasma frequency is 2.23 eV in the ab plane and 2.74 along c, with a root mean square of 2.41.", "The resistivity times λ is 29.9 × 10⁻¹⁶ Ω m² in the ab plane and 20.4 along c, with a harmonic mean of 25.9.", "The mean plasma frequency is 1.81 eV for the majority spin and 1.60 eV for the minority spin, which add in squares. In these sums the two spins have 0.57 and 0.21 states per eV and atom, with root-mean-square velocities of 2.45 and 3.53 × 10⁵ m/s. With one relaxation time, the current's spin polarisation is 12%, in favour of the majority spin.", "The remaining notes are on the crystal's structure and ground state.", "The magnetic order is undecided, since the lowest states are too close to rank with confidence. DFT often gives a metal weak moments that the real one lacks, so this one's may not be real."]}, "run_times": {"this_property": ["r²SCAN+rVV10 single point with band energies, 7 runs (10 atoms, 350 k-points, spin-polarised): from 16 s (bands at 40 k-points) to 54 s (bands at 320 k-points) on 16 vCPUs, summing to 4.0 min.", "BoltzTraP2, band interpolation and Boltzmann transport, 4 runs (10 atoms): from 4 s (13 bands, 40 irreducible k-points) to 6 s (14 bands, 520 irreducible k-points) on 4 vCPUs (AMD EPYC), summing to 19 s.", "Together these used 66 vCPU-minutes."]}}